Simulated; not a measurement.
{"formula": "Li", "space_group": "Im-3m", "property": "the thermal expansion, the Grüneisen parameter, and the volume and bulk modulus when warm", "method": {"name": "quasi-harmonic phonons, starting from the crystal as relaxed in r²SCAN", "program": "The DFT code; the learned potential PET-OMAD; the learned potential PET-MAD; the learned potential PET-OMat", "settings": {"functional": "PBEsol", "axes": false}, "run_in": "PBEsol", "by_quantity": ["bulk modulus: PBEsol, Reuss's bound at 300 K, on the crystal relaxed again in that", "Grüneisen parameter, linear thermal expansion: PBEsol, quasi-harmonic to first order, at 300 K, on the crystal relaxed again in that", "heat capacity: PBEsol, quasi-harmonic to first order, at constant pressure, with the electrons' part, if any, at 300 K, on the crystal relaxed again in that"], "in_general": "Phonons at a few wavevectors are calculated with the crystal pulled and pushed, after relaxing it in the chosen functional. Grüneisen's relation gives the expansion, at the volume of 0 K. Further anharmonicity and magnetic disorder are left out. For 50 simple crystals at 300 K, PBEsol and r²SCAN were typically 5–10% off measurement, and one time in ten a quarter off (Adachi, 2009; Corruccini and Gniewek, 1961; others). The DFT code gives the forces and stresses. Our own scripts take the compliance and the phonons by finite differences, and sum over the modes. Learned potentials, on structures that they relaxed, usually guide the choice of wavevectors and swelling.", "caveats": ["Learned potentials only chose its wavevectors and screened its stability.", "Here the full approximation takes each frequency as a straight line in the strain. In our test on seven cubic crystals, a fifth to a third of its rise over the first-order value came from that simplification.", "This first-order formula was chosen here over the full quasi-harmonic one because it matched measured expansions better, and this crystal may have been among those compared."]}, "caution": "Some of these results are doubtful; see the notes after them.", "values": {"mean_linear_thermal_expansion_at_300_K_by_PBEsol_in_10⁻⁶/K": 39.6, "mean_linear_thermal_expansion_from_300_to_1000_K_by_PBEsol_in_10⁻⁶/K": null, "mean_Grüneisen_parameter_at_300_K_by_PBEsol": 0.83, "thermal_pressure_coefficient_at_300_K_by_PBEsol_in_MPa/K": 1.53, "Reuss_bulk_modulus_at_300_K_by_PBEsol_in_GPa": "12.1 (and 13.6 at 0 K without vibrations)", "heat_capacity_at_constant_pressure_at_300_K_by_PBEsol_in_J/(K·mol_of_atoms)": 23.7, "volume_at_300_K_with_vibrations_by_PBEsol_in_Å³_per_atom": "21.15 (and 20.25 without them)", "mean_linear_thermal_expansion_at_300_K_in_the_full_quasi-harmonic_approximation_by_PBEsol_in_10⁻⁶/K": 44.8, "share_of_the_positive_part_of_the_expansion_at_300_K_that_modes_with_a_negative_Grüneisen_parameter_cancel_by_PBEsol_in_%": 4}, "structure": {"cell": {"a": 3.477}, "sites": [["Li", "2a", 0, 0, 0]], "relaxed_in": "r²SCAN", "starting_structure": "a measured one from the Crystallography Open Database"}, "notes_on_the_results": {"notes": ["Thermal expansion, quasi-harmonic to first order, in the DFT code with PBEsol, after relaxing the crystal again in that method, to 20.25 Å³ per atom. The phonons are frozen waves at 12 special wavevectors, in supercells of up to 6 atoms, with the crystal pulled and pushed by up to 0.8%. The wavevectors were chosen by the learned potentials PET-OMAD and PET-MAD, which give 41.9 and 35.4 × 10⁻⁶/K for the mean coefficient, on structures that the potentials relaxed and DFT didn't. In our tests such a set typically missed a denser one's mean coefficient by 1%, and one time in ten by 4%.", "At 300 K the mean linear coefficient is 39.6 × 10⁻⁶/K. The mean coefficient is 18.7 at 100 K, 34.7 at 200 K, 41.6 at 400 K and 42.7 at 500 K. By 700 K its mean length has changed by over 1.7%, beyond which this first-order theory isn't trusted. At face value, and if the crystal stays solid, it gives 43.6 at 700 K, 44.3 at 1000 K, 44.6 at 1300 K and an average of 43.1 from 300 to 1000 K, which isn't counted as a result. The modes and the stiffness are kept as at 0 K, so a real crystal's coefficient usually rises further when hot.", "At 300 K the coefficient is the mean Grüneisen parameter, 0.83, times the heat capacity, 1.85 J/(K cm³), over three times the bulk modulus, 12.9 GPa by Reuss's bound, all at the volume that zero-point motion gives at 0 K. The first two multiply to the thermal pressure coefficient, by which the pressure rises at fixed volume: 1.53 MPa/K. The full quasi-harmonic approximation, which lets the crystal soften as it swells, gives 44.8 × 10⁻⁶/K, which is no surer. Here the full approximation takes each frequency as a straight line in the strain. In our test on seven cubic crystals, a fifth to a third of its rise over the first-order value came from that simplification.", "The lowest third of the modes, at 126 cm⁻¹ on average, have a Grüneisen parameter of 0.56, and add 9.4 × 10⁻⁶/K to the mean coefficient. For the middle third (219 cm⁻¹) those are 0.85 and 13.4, and for the highest (293 cm⁻¹) 1.13 and 16.6. In our test, a finer set of wavevectors typically moved such a parameter by under 0.1, but by up to 0.4, and a frequency by up to 6%. The electrons add 0.2 × 10⁻⁶/K to the mean coefficient. Modes with a negative Grüneisen parameter cancel 4% of what the rest adds.", "Zero-point motion changes the static crystal's volume by +2.25%, and warming to 300 K by a further +2.17%, which makes 21.15 Å³ per atom. That takes the bulk modulus from the static crystal's 13.6 GPa to 12.1. The heat capacity at 300 K is 23.0 J/(K·mol of atoms) at constant volume, and 23.7 at constant pressure. Of each, 0.3 is the electrons'.", "The calculated modes' frequencies follow, in cm⁻¹ at the volume of 0 K, with each one's Grüneisen parameter under an even pressure in brackets. At q = (1/6, 1/6, 0), which stands for 5.6% of the zone: 21 (−1.64), 94 (0.25), 152 (1.03). At N, which stands for 2.8% of the zone: 62 (0.12), 192 (0.30), 315 (1.32). At q = (1/3, 1/6, 1/6), which stands for 11.1% of the zone: 89 (0.44), 173 (0.78), 239 (1.09). At q = (1/2, 1/3, 1/6), which stands for 22.2% of the zone: 117 (0.58), 232 (0.87), 299 (1.26). At q = (1/3, 0, 0), which stands for 5.6% of the zone: 2 × 145 (0.42), 158 (1.38). At q = (1/2, 1/6, 0), which stands for 11.1% of the zone: 154 (0.98), 218 (0.59), 272 (1.14). At q = (2/3, 1/3, 0), which stands for 11.1% of the zone: 155 (1.01), 245 (0.63), 310 (1.25). At q = (2/3, 1/6, 1/6), which stands for 11.1% of the zone: 178 (0.72), 275 (0.94), 297 (1.13). At q = (1/3, 1/3, 1/3), which stands for 7.4% of the zone: 2 × 199 (1.04), 284 (1.18). At q = (1/2, 1/2, 1/3), which stands for 5.6% of the zone: 208 (1.12), 249 (1.09), 288 (1.28). At q = (5/6, 1/6, 0), which stands for 5.6% of the zone: 265 (0.87), 304 (0.82), 308 (0.98). At H, which stands for 0.9% of the zone: 3 × 326 (0.88). Here q is in the reciprocal axes of the conventional cell.", "In DFT the crystal is stable at the wavevectors that were calculated, near the volume that zero-point motion gives it, and hasn't been tested elsewhere. The electrons are smeared by 0.25 eV, which can hide an instability that comes from states near the Fermi level. The crystal is stable throughout the zone in the learned potentials PET-OMAD, PET-MAD and PET-OMat, on structures that the potentials relaxed and DFT didn't. Left out are defects, melting and other changes of phase, and any anharmonicity beyond the modes' shift with strain. In our test the first-order coefficient in plain PBEsol was 14 to 24% too low for five soft metals, of the alkalis and the heaviest p elements."], "on_the_method": {"caveats": ["The crystal is stable throughout the zone in the learned potentials PET-OMAD, PET-MAD and PET-OMat, on structures that the potentials relaxed and DFT didn't. Left out are defects, melting and other changes of phase, and any anharmonicity beyond the modes' shift with strain. In our test the first-order coefficient in plain PBEsol was 14 to 24% too low for five soft metals, of the alkalis and the heaviest p elements.", "The wavevectors were chosen by the learned potentials PET-OMAD and PET-MAD, which give 41.9 and 35.4 × 10⁻⁶/K for the mean coefficient, on structures that the potentials relaxed and DFT didn't. In our tests such a set typically missed a denser one's mean coefficient by 1%, and one time in ten by 4%.", "For the middle third (219 cm⁻¹) those are 0.85 and 13.4, and for the highest (293 cm⁻¹) 1.13 and 16.6. In our test, a finer set of wavevectors typically moved such a parameter by under 0.1, but by up to 0.4, and a frequency by up to 6%."]}}, "run_times": {"this_calculation": ["PBEsol single point, 33 runs: from 1 s (1 atom, 8×8×8 k-mesh) to 3 s (6 atoms, 264 k-points) on 4 vCPUs (AMD EPYC), summing to 56 s.", "PBEsol relaxation, 2 runs (1 atom): 1 s (17×17×17 k-mesh, 5 steps) and 2 s (22×22×22 k-mesh, 3 steps) on 4 vCPUs (AMD EPYC).", "The learned potential PET-OMAD, relaxation, and quasi-harmonic phonons in supercells (1-atom unit cell): 17 s on 4 vCPUs (AMD EPYC).", "The learned potential PET-MAD, relaxation, and quasi-harmonic phonons in supercells (1-atom unit cell): 21 s on 4 vCPUs (AMD EPYC).", "The learned potential PET-OMat, relaxation, and quasi-harmonic phonons in supercells (1-atom unit cell): 17 s on 4 vCPUs (AMD EPYC).", "Together these used 7.6 vCPU-minutes."]}}